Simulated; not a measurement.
{"formula": "Ba3CrSn2O9", "space_group": "C2/m", "property": "magnetic ordering temperature, exchange couplings and magnons", "method": {"name": "r²SCAN+U (U = 1 eV on Cr) fit to collinear orders' energies, with a classical Monte Carlo", "program": "The DFT code and UppASD 6.0.2", "known_error": "On oxides and fluorides with a U it was mostly too low, and came within a quarter of the measured ordering temperature for 7 of 9 in our first test but only 1 of 11 in a second, where it gave 0.1 to 2 times the measured one, and it was far too high for a ferromagnetic iodide."}, "notes": ["The couplings are from the energies of collinear orders, with the relaxed crystal held. 13 runs were made, in cells of up to 60 atoms. The k-meshes have 24 to 48 points.", "The magnons are from linear spin-wave theory without anisotropy.", "The Curie–Weiss temperature is much rougher than an ordering temperature, and can have the wrong sign where couplings compete.", "A coupling's neighbours are the number of such pairs that an atom of its first site has, on average.", "With the same couplings, quantum spins S would have mean-field and Curie–Weiss temperatures (S + 1)/S times as large as these classical ones.", "With a U the couplings and magnons may still be too strong. Classical spins order too low, which can hide that in the temperature.", "The values leave out spin–orbit coupling.", "The remaining notes are on the crystal's structure and ground state.", "r²SCAN+U can choose the wrong magnetic order, or give one to a crystal that really has none.", "With a U, an order of the d orbitals can distort a crystal far more than it really does."], "structure": {"cell": {"a": 9.989, "b": 5.724, "c": 7.039, "beta": 90.59}, "sites": [["Ba", "2a", 0, 0, 0], ["Ba", "4i", 0.3322, 0, 0.6633], ["Cr", "2c", 0, 0, 0.5], ["Sn", "4i", 0.3335, 0, 0.1722], ["O", "2b", 0, 0.5, 0], ["O", "4e", 0.25, 0.25, 0], ["O", "4i", 0.1665, 0, 0.3399], ["O", "8j", 0.0775, 0.2393, 0.6597]], "relaxed_in": "r²SCAN+U (U = 1 eV on Cr)", "starting_structure": "a calculated one, made by putting other elements into a structure from the Materials Project or the Crystallography Open Database and relaxing it with the learned potential PET-OMat"}, "values": {"neel_temperature_K": 3.9, "mean_field_temperature_K": 6.0, "curie_weiss_temperature_K": -4.5, "model_keeps_the_order": true, "magnon_bandwidth_meV": 1.7, "fastest_magnon_speed_km_per_s": 1.0, "slowest_magnon_speed_km_per_s": 0.43, "mean_spins_with_what_they_induce_μB": {"Cr": 2.0}, "chief_couplings": [{"pair": "Cr–Cr", "distance_Å": 5.72, "neighbours": 2, "spins": "parallel", "J_meV": 0.01}, {"pair": "Cr–Cr", "distance_Å": 5.76, "neighbours": 4, "spins": "opposed", "J_meV": -0.35}, {"pair": "Cr–Cr", "distance_Å": 7.04, "neighbours": 2, "spins": "parallel", "J_meV": 0.05}, {"pair": "Cr–Cr", "distance_Å": 9.05, "neighbours": 4, "spins": "opposed", "J_meV": 0.01}, {"pair": "Cr–Cr", "distance_Å": 9.07, "neighbours": 4, "spins": "parallel", "J_meV": 0.02}]}, "ground_state": {"method": "r²SCAN+U", "program": "dft", "energy_above_hull_meV_per_atom": 55, "magnetic_order": "antiferromagnetic"}, "notes_on_the_results": {"notes": ["They are fitted to E = −Σ J e·e over pairs of unit vectors, so a positive J favours parallel spins. There are 5 couplings, out to 9.1 Å, which take in those of longer bonds. The fit misses the energies by 0.00 meV per spin, where those energies span 1.6 meV per spin.", "All of one atom's couplings add up to: Cr +1.54 meV. In such a sum each counts as positive where it favours this order. In the model, parallel spins lie 1.3 meV per spin above this order, with the structure held.", "In the model this order is stable against every small turn, so no spiral, canting or other order lies lower.", "The remaining notes are on the crystal's structure and ground state.", "The crystal's relaxation began in space group P-3m1 with 15 atoms in the primitive cell, and didn't keep that symmetry.", "In our tests on oxides of tetravalent or pentavalent Cr, so narrow a gap in r²SCAN with a U was typically a quarter of HSE06's. So it may be several times too narrow, though the only one that we could set against measurement was too wide."]}, "run_times": {"this_property": ["r²SCAN+U single point, 13 runs (spin-polarised): from 18 s (30 atoms, 48 k-points) to 58 s (60 atoms, 24 k-points) on 16 vCPUs (AMD EPYC), summing to 8.7 min.", "UppASD, classical Heisenberg Monte Carlo temperature scan with the model's ground state and spin waves (2 spins and 16 couplings per cell, supercells of some thousands of spins): 17 s on 16 vCPUs (AMD EPYC).", "Together these used 2.4 vCPU-hours."]}}